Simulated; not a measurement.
{"formula": "Sr2Ga3Ge", "space_group": "Fmmm", "property": "optical response and colour of a metal", "method": {"name": "r²SCAN", "program": "dft", "known_error": "In our tests on 21 metals, its reflectance near 633 nm missed the measured one by 4 percentage points in the median, but by 19 to 28 in copper, TiN and AuAl₂, and in an earlier test by 38 in VN."}, "notes": ["The spectrum is that of independent particles, without local fields or spin–orbit coupling. The free electrons' damping isn't calculated, but taken as 0.1 eV. The transitions between bands are smeared by 0.1 eV, and their lifetimes, which would smooth peaks and dips, are left out.", "A reflectance is a flat surface's at normal incidence, and the colour is that of its mirror reflection in daylight. They and ε are means over polarisations. The film is free-standing and has that mean ε, and the sunlight is AM1.5G. The sphere is far smaller than the wavelength, and a value for a range is a mean over photon energy. The dip is the lowest clear local minimum from 390 to 750 nm, and its place is only rough.", "The lowest plasmon is taken as the first energy at which ε₁ rises through zero with an ε₂ under 2, or under 5 if that zero is sharp. The strongest peak of energy loss can lie far higher. Over 8 eV ε₁ often grazes zero, so the plasmon can be many eV wide, and another zero could have counted. Its energy hasn't been tested against measurement."], "structure": {"cell": {"a": 8.566, "b": 9.512, "c": 14.837}, "sites": [["Sr", "8f", 0.25, 0.25, 0.25], ["Sr", "8h", 0, 0.2436, 0], ["Ga", "8i", 0, 0, 0.3346], ["Ga", "16n", 0.2477, 0, 0.4171], ["Ge", "8i", 0, 0, 0.1672]], "relaxed_in": "r²SCAN", "starting_structure": "a calculated one from the Open Quantum Materials Database"}, "values": {"unscreened_plasma_energy_of_free_electrons_eV": 2.31, "least_unscreened_plasma_energy_over_polarisations_eV": 2.03, "polarisation_of_plasmon_and_onset": "along a", "lowest_plasmon_eV": 12.24, "interband_onset_eV": null, "reflectance_percent": {"450 nm": 41, "550 nm": 50, "633 nm": 45, "650 nm": 44}, "permittivity_at_633_nm": {"ε1": 13, "ε2": 19}, "dip_in_reflectance": {"wavelength_nm": 420, "reflectance_percent": 41}, "interband_ε2": {"0.5 eV": 39, "0.75 eV": 9.1, "1 eV": 8.3, "1.25 eV": 12, "1.5 eV": 11, "2 eV": 20, "3 eV": 13, "5 eV": 6.8}, "colour_CIELAB": {"L*": 75, "a*": -6, "b*": 6, "C*": 9}, "sunlight_absorbed_by_an_opaque_piece_percent": 56, "daylight_through_a_10_nm_film_percent": 21, "width_of_hyperbolic_range_eV": 0.04, "absorption_of_a_small_sphere_in_water_um2_per_um3": {"400 to 700 nm": 12, "700 to 1350 nm": 5.5}, "mean_interband_ε2_from_800_to_2500_nm": 12}, "ground_state": {"method": "r²SCAN", "program": "dft", "energy_above_hull_meV_per_atom": 0, "magnetic_order": "none"}, "notes_on_the_results": {"notes": ["The free electrons' plasma energy is 2.31 eV (2.5 along a, 2.0 along b and 2.4 along c). The plasmon is given for light polarised along a, where the crystal conducts best. That polarisation's ε₁ first rises through zero at 0.35 eV, but with an ε₂ of 49 that is too damped to count as a plasmon. The lowest zero that is sharp, or has little loss, is the plasmon at 12.24 eV.", "Up to 8 eV, the mean ε₂ of the transitions between bands has local peaks of 53 at 0.4 eV and 23 at 2.2 eV. For light polarised along a, the ε₂ of the transitions between bands is already over 1 at 0.3 eV, the lowest energy that is looked at, so no onset is given. A clear window, in which it stays under 1 just above the plasmon, is looked for only where the plasmon lies under 5 eV.", "At 633 nm, by axis, ε is 15 + 26i along a, 7.9 + 4.8i along b and 15 + 27i along c. Depending on the polarisation, it reflects 53% along a, 27% along b and 54% along c, a contrast of 26 points by the unrounded values.", "Between 0.5 and 5 eV, a small sphere of it in water absorbs with its most prominent peak at 0.93 eV, where its cross-section for each volume is 9.6 μm² per μm³ and ε is −3.0 + 4.1i for the polarisation that absorbs most. By 5 eV that cross-section has risen further, to 76. The sphere's plasmon needs ε₁ near −3.5 and a small ε₂.", "From 3.15 eV to 6.01 eV, ε₁ is negative for one polarisation and positive for another, and that is the widest of several such stretches. But to count as hyperbolic it has to be larger in size than ε₂ in both, and no such range is 0.05 eV wide. Within that stretch it comes nearest at 3.96 eV, where ε is −5.7 + 10i along a, 5.0 + 8.4i along b and −6.3 + 10i along c."]}, "run_times": {"this_property": ["r²SCAN single point with independent-particle optics (12 atoms, 180 k-points, 178 bands, k·p interpolation between the k-points): 2.8 min on 4 vCPUs (AMD EPYC)."]}}